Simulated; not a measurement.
{"formula": "SrY3Fe", "space_group": "Pm-3m", "property": "optical response and colour of a metal", "method": {"name": "r²SCAN", "program": "dft", "known_error": "In our tests on 21 metals, its reflectance near 633 nm missed the measured one by 4 percentage points in the median, but by 19 to 28 in copper, TiN and AuAl₂, and in an earlier test by 38 in VN."}, "notes": ["The spectrum is that of independent particles, without local fields or spin–orbit coupling. The free electrons' damping isn't calculated, but taken as 0.1 eV. The transitions between bands are smeared by 0.1 eV, and their lifetimes, which would smooth peaks and dips, are left out.", "A reflectance is a flat surface's at normal incidence, and the colour is that of its mirror reflection in daylight. They and ε are means over polarisations. The film is free-standing and has that mean ε, and the sunlight is AM1.5G. The sphere is far smaller than the wavelength, and a value for a range is a mean over photon energy. The dip is the lowest clear local minimum from 390 to 750 nm, and its place is only rough.", "These are the figures of the magnetic order that is given, and can change much with that order. The plasma energy and colour can be far off if the moments are false.", "The lowest plasmon is taken as the first energy at which ε₁ rises through zero with an ε₂ under 2, or under 5 if that zero is sharp. The strongest peak of energy loss can lie far higher. Over 8 eV ε₁ often grazes zero, so the plasmon can be many eV wide, and another zero could have counted. Its energy hasn't been tested against measurement.", "The remaining notes are on the crystal's structure and ground state.", "r²SCAN puts the magnetic metals Cr, Fe and Co too low in energy beside many of their compounds, so one that has been made can seem unstable, most of all where that element is among its competing phases.", "r²SCAN can give a metal moments that are too large, or that the real one lacks, and can choose the wrong order."], "values": {"unscreened_plasma_energy_of_free_electrons_eV": 2.87, "lowest_plasmon_eV": 10.53, "interband_onset_eV": null, "reflectance_percent": {"450 nm": 54, "550 nm": 49, "633 nm": 52, "650 nm": 53}, "permittivity_at_633_nm": {"ε1": -2.4, "ε2": 15}, "dip_in_reflectance": {"wavelength_nm": 520, "reflectance_percent": 46}, "interband_ε2": {"0.5 eV": 36, "0.75 eV": 29, "1 eV": 23, "1.25 eV": 20, "1.5 eV": 25, "2 eV": 15, "3 eV": 9.4, "5 eV": 3.8}, "plasmonic_quality_−ε1/ε2_at_633_nm": 0.16, "colour_CIELAB": {"L*": 76, "a*": 6, "b*": -4, "C*": 7}, "sunlight_absorbed_by_an_opaque_piece_percent": 45, "daylight_through_a_10_nm_film_percent": 33, "absorption_of_a_small_sphere_in_water_um2_per_um3": {"400 to 700 nm": 21, "700 to 1350 nm": 6.3}, "mean_interband_ε2_from_800_to_2500_nm": 25}, "structure": {"cell": {"a": 5.468}, "sites": [["Sr", "1a", 0, 0, 0], ["Y", "3c", 0, 0.5, 0.5], ["Fe", "1b", 0.5, 0.5, 0.5]], "relaxed_in": "r²SCAN", "starting_structure": "a calculated one from the Alexandria database"}, "ground_state": {"method": "r²SCAN", "program": "dft", "energy_above_hull_meV_per_atom": 190, "magnetic_order": "ferrimagnetic"}, "notes_on_the_results": {"notes": ["The mean ε₁ first rises through zero at 0.96 eV, but with an ε₂ of 25 that is too damped to count as a plasmon. The lowest zero that is sharp, or has little loss, is the plasmon at 10.53 eV.", "Up to 8 eV, the mean ε₂ of the transitions between bands has local peaks of 26 at 1.4 eV and 3.9 at 6.3 eV. It is already over 1 at 0.3 eV, the lowest energy that is looked at, so no onset is given. A clear window, in which it stays under 1 just above the plasmon, is looked for only where the plasmon lies under 5 eV.", "Between 0.5 and 5 eV, a small sphere of it in water absorbs with its most prominent peak at 3.90 eV, where its cross-section for each volume is 112 μm² per μm³ and ε is −2.4 + 3.4i. The sphere's plasmon needs ε₁ near −3.5 and a small ε₂."]}, "run_times": {"this_property": ["r²SCAN single point with independent-particle optics (5 atoms, 1,024 k-points, 101 bands, k·p interpolation between the k-points, spin-polarised): 1.9 min on 4 vCPUs (Intel Xeon)."]}}